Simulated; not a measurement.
{"formula": "CaY2F8", "space_group": "Cm", "property": "band gap", "method": {"name": "HSE06, without phonons or spin–orbit coupling, but for the values that name the coupling", "program": "dft"}, "notes": ["Coordinates of k are in the reciprocal axes of the conventional cell."], "values": {"band_gap_eV": 9.36, "gap_type": "indirect", "valence_top_at": "zone-boundary point k = (0, 1, 0.5)", "conduction_bottom_at": "Γ", "least_direct_gap_eV": 9.41, "least_direct_gap_at": "Γ", "band_gap_with_spin_orbit_eV": 9.36}, "structure": {"cell": {"a": 6.845, "b": 10.056, "c": 4.247, "beta": 104.97}, "sites": [["Ca", "2a", 0, 0, 0], ["Y", "4b", 0.0122, 0.3195, 0.3708], ["F", "2a", 0.3835, 0, 0.0709], ["F", "2a", 0.648, 0, 0.6708], ["F", "4b", 0.0028, 0.2348, 0.8625], ["F", "4b", 0.2014, 0.1335, 0.4299], ["F", "4b", 0.3135, 0.3654, 0.2704]], "relaxed_in": "r²SCAN", "starting_structure": "a calculated one from the Alexandria database"}, "ground_state": {"method": "r²SCAN", "program": "dft", "energy_above_hull_meV_per_atom": 51, "band_gap_eV": 7.85, "magnetic_order": "none"}, "notes_on_the_results": {"notes": ["Spin–orbit coupling doesn't change the gap in r²SCAN on this structure, and so is taken not to change HSE06's."], "on_the_method": {"known_error": "In our tests on 19 halides to which it gave over 6 eV, HSE06 was 2 eV narrower than the measured gap on average."}}, "run_times": {"this_property": ["HSE06 single point with band energies (11 atoms, 36 k-points, bands at 6 k-points): 12 s on 16 vCPUs (AMD EPYC).", "r²SCAN+SOC single point with band energies (11 atoms, 80 k-points, with a search for the band edges over many further k-points): 22 s on 16 vCPUs (AMD EPYC).", "Together these used 9.1 vCPU-minutes.", "Of these, the runs added for a study of the band edges with spin–orbit coupling (methods run: r²SCAN+SOC) used 5.9 vCPU-minutes.", "A calculation may also rest on runs that weren't added for it."]}}